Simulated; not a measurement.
{"formula": "CoO", "space_group": "Fm-3m", "property": "relaxed structure and ground state", "method": {"name": "PBE0", "program": "dft", "in_general": "The crystal is relaxed with density functional theory in a plane-wave PAW code, using PBE0, a hybrid functional with a quarter of exact exchange, with spin. DFT starts from a learned potential's guess (PET-MAD or PET-OMat) where that lies near the starting structure, and from the starting structure too where the guess goes far. A few collinear magnetic orders are tried wherever a moment survives, and the relaxation keeps the starting symmetry unless such an order lowers it. All this is at 0 K, for perfectly ordered crystals, without zero-point energy, spin–orbit coupling, a Hubbard U or long-range dispersion forces. Here r²SCAN relaxes each crystal first and searches its magnetic orders. PBE0 then relaxes it again on a coarser k-mesh, and its energy is corrected to the usual mesh by the change that r²SCAN shows between the two. In HSE06, where we tested it, that leaves an error of about 2 meV per atom in an insulator, and up to 20 in a metal. Where both functionals give a crystal no moments and a gap of over 0.15 eV, and r²SCAN shows that the coarser mesh displaces its structure, that is corrected in the same way.", "caveats": ["The hcp Co that was compared keeps the crystal's symmetry. In our tests in HSE06, a state of its d orbitals with lower symmetry lay up to 0.11 eV per atom below that, though still above fcc Co."]}, "notes": ["The hcp Co that was compared keeps the crystal's symmetry. In our tests in HSE06, a state of its d orbitals with lower symmetry lay up to 0.11 eV per atom below that, though still above fcc Co."], "values": {"volume_Å3_per_atom": 9.6, "density_g_per_cm3": 6.48, "formation_energy_eV_per_atom": -1.473, "band_gap_eV": 4.27, "least_direct_gap_eV": 5.0, "magnetic_order": "antiferromagnetic", "net_spin_moment_μB_per_formula_unit": 0.0, "largest_atomic_spin_moment_μB": 2.61}, "structure": {"cell": {"a": 4.25}, "sites": [["Co", "4a", 0, 0, 0], ["O", "4b", 0.5, 0.5, 0.5]], "relaxed_in": "PBE0", "starting_structure": "a measured one from the Crystallography Open Database", "before_relaxation": {"space_group": "Fm-3m", "cell": {"a": 4.263}, "sites": [["Co", "4a", 0, 0, 0], ["O", "4b", 0.5, 0.5, 0.5]]}}, "measured": ["Measured at an unlisted temperature: a = 4.263 Å (Sasaki et al., Proceedings of the Japan Academy Series B, 1979; COD 1533087). The relaxed volume is 0.9% smaller."], "notes_on_the_results": {"notes": ["Relaxed CoO: space group Fm-3m, 2 atoms in the primitive cell, 9.60 Å³ per atom, 6.48 g/cm³", "Neighbours: Co has 6 O at 2.12 Å [CoO₆ octahedron]. O has 6 Co at 2.12 Å. The shortest Co–Co distance is 3.01 Å.", "Formation energy: −1.473 eV per atom, from ferromagnetic fcc Co (space group Fm-3m; PBE0 puts this form 130 meV per atom lower than hcp Co) and O₂ molecules.", "Magnetism: antiferromagnetic, with no net moment. Spins are opposed in half of the Co–Co pairs at 3.01 Å and in all at 4.25 Å. The spins form alternating (111) layers, 2.5 Å apart. The pairs that O bridges at over 140° are Co–O–Co at 4.25 Å (180°), all opposed. The moments within atomic spheres, whose radii are about 0.4 of each atom's shortest bond and so grow with it, are Co ±2.61 μB. r²SCAN searched the magnetic orders from 15 collinear starts, and its best with opposed spins was then relaxed in PBE0, as were parallel spins. In PBE0 it lies 66 meV per Co below them.", "This order strains the crystal by up to 0.4%, which is averaged out in the structure above.", "r²SCAN had relaxed the crystal to 9.46 Å³ per atom.", "Band gap (PBE0): 4.27 eV, indirect. The least direct gap is 5.00 eV. That is in the zone of the magnetic cell, which is twice as large as the crystal's primitive cell and folds its bands. On this structure r²SCAN's gap is 0.89 eV, and its least direct gap is 1.43 eV."]}, "run_times": {"this_calculation": ["r²SCAN single point, 25 runs: from 1 s (2 atoms, 432 k-points, spin-polarised) to 1.9 min (4 atoms, 1,323 k-points, spin-polarised) on 4 vCPUs (Intel Xeon), summing to 7.3 min.", "r²SCAN single point (2 atoms, 22×22×22 k-mesh, spin-polarised): 25 s on 16 vCPUs (AMD EPYC).", "r²SCAN relaxation, 3 runs (2 atoms, spin-polarised): from 12 s (17×17×17 k-mesh, 5 steps) to 3.4 min (17×17×17 k-mesh, 10 steps) on 4 vCPUs (Intel Xeon), summing to 4.0 min.", "r²SCAN relaxation, 2 runs (spin-polarised): 10 s (4 atoms, 500 k-points, 5 steps) and 88 s (2 atoms, 23×23×23 k-mesh, 4 steps) on 16 vCPUs (Intel Xeon).", "r²SCAN relaxation, with its SCF unconverged (4 atoms, 500 k-points, spin-polarised): 17 s on 4 vCPUs (Intel Xeon).", "PBE0 single point, 5 runs (spin-polarised): from 15 s (2 atoms, 8×8×8 k-mesh) to 96 s (4 atoms, 256 k-points) on 16 vCPUs (Intel Xeon), summing to 4.1 min.", "PBEsol+U single point, 5 runs (spin-polarised): from 2 s to 8 s (both of those: 4 atoms, 64 k-points) on 4 vCPUs (Intel Xeon), summing to 22 s.", "PBEsol+U search for the lowest filling of the orbitals, 2 runs (spin-polarised, light settings): 4 s (2 atoms, 5×5×5 k-mesh) and 7 s (4 atoms, 64 k-points) on 4 vCPUs (Intel Xeon).", "PBE0 relaxation, 2 runs (spin-polarised): 3.7 min (4 atoms, 256 k-points, 4 steps) and 11 min (2 atoms, 8×8×8 k-mesh, 6 steps) on 16 vCPUs (Intel Xeon).", "r²SCAN single point with band energies, 3 runs (4 atoms, 1,323 k-points, spin-polarised): from 80 s (bands at 7 k-points) to 89 s (bands at 302 k-points) on 4 vCPUs (Intel Xeon), summing to 4.2 min.", "PBE0 single point with band energies (4 atoms, 196 k-points, bands at 2 k-points, spin-polarised): 21 s on 16 vCPUs (Intel Xeon).", "Together these used 6.8 vCPU-hours."]}}